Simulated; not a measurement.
{"formula": "Ba4SnAs4", "space_group": "P4_2/nmc", "property": "orbital make-up of the electronic states", "method": {"name": "r²SCAN+rVV10, with Löwdin's projections of the states", "program": "our DFT code", "known_error": "In our tests on 61 crystals, our DFT code and VASP agreed within 0.05 eV on a centre and 1 point on a share nine times in ten, but another choice of orbitals often changes a share by 10 to 60% of itself, and typically moves a centre by 0.1 eV, or by 0.3 for an early metal's d and 0.7 for a metal's p."}, "notes": ["Our DFT code projects the states on free atoms' orbitals, made orthogonal by Löwdin's method, and our own script averages over energy, so counts and shares are approximate.", "A shell's centre is the mean energy of the middle 80% of its filled states, over all its element's atoms, and its marks are the means around their 10% and 90% points. Its count includes its share of the bonds, so a formally empty shell has one too.", "Energies are from the valence-band top, and states are counted down to −17 eV. A shell may have gaps between its marks, so its centre is a mean and needn't be a level. Weight in a distant band can pull a mark far out, and the centre too.", "The shares of the highest filled and the lowest empty state are means over any states that are degenerate with them. Those within 0.3 eV can differ, since a flatter band nearby can outweigh that state.", "The rest of the states lies in shells that aren't named, such as most elements' outer s, or in no orbital, as between the atoms. Most metals' empty p shells aren't projected on, so their neighbours' counts and shares take in part of that weight.", "The empty d shell of Ba is projected on for the shares, and not for the counts.", "The d shell of Ba is wide enough to take in part of the neighbours' states, so its weight in the filled states can be too high.", "These states are calculated without spin–orbit coupling, which would split Ba 5p and Sn 5p."], "caution": "The crystal's structure or ground state is in some doubt; see the notes after the results.", "values": {"filled_shells": {"Ba 5p": {"electrons_per_atom": 6.0, "centre_eV": -13.2, "lower_mark_eV": -13.5, "upper_mark_eV": -12.6}, "Sn 5s": {"electrons_per_atom": 1.3, "centre_eV": -7.9, "lower_mark_eV": -11.6, "upper_mark_eV": -6.0}, "Sn 5p": {"electrons_per_atom": 2.5, "centre_eV": null, "lower_mark_eV": null, "upper_mark_eV": -2.3}, "As 4s": {"electrons_per_atom": 1.7, "centre_eV": -9.5, "lower_mark_eV": -11.1, "upper_mark_eV": -6.8}, "As 4p": {"electrons_per_atom": 4.6, "centre_eV": -1.26, "lower_mark_eV": -3.5, "upper_mark_eV": -0.4}}, "shares_within_0.3_eV_of_the_valence_band_top_percent": {"As 4p": 83, "Ba 5d": 13, "the rest": 3}, "shares_within_0.3_eV_of_the_conduction_band_bottom_percent": {"Ba 5d": 62, "As 4p": 23, "Sn 5s": 5, "Sn 5p": 2, "As 4s": 2, "the rest": 6}, "shares_of_the_highest_filled_state_percent": {"As 4p": 86, "Ba 5d": 10, "the rest": 4}, "shares_of_the_lowest_empty_state_percent": {"Ba 5d": 63, "As 4p": 27, "Sn 5s": 5, "As 4s": 1, "the rest": 4}}, "structure": {"origin_choice": 2, "cell": {"a": 9.484, "c": 7.001}, "sites": [["Ba", "8g", 0.25, 0.0196, 0.571], ["Sn", "2a", 0.75, 0.25, 0.75], ["As", "8g", 0.25, 0.5197, 0.041]], "relaxed_in": "r²SCAN+rVV10", "starting_structure": "a calculated one from the Alexandria database"}, "ground_state": {"method": "r²SCAN+rVV10", "program": "our DFT code", "energy_above_hull_meV_per_atom": 24, "magnetic_order": "none"}, "notes_on_the_results": {"notes": ["Part of Sn 5p lies far down, among the s bands, which pull its lower mark down to −10.5 eV, and can pull its centre too, which comes out at −4.42 eV, so neither is given as a value.", "The highest energy at which Ba 5p holds most of the states is −12.98 eV, and the next band begins 2.05 eV above that.", "The remaining notes are on the crystal's structure and ground state.", "The crystal lies 24 meV per atom above another structure of this formula, one built by analogy with a form of Ba₄GeAs₄, in space group P-43n.", "In r²SCAN+rVV10, a gap as narrow as this crystal's is often half the real one, or less."]}, "run_times": {"this_property": ["Our DFT code, r²SCAN+rVV10 single point with density of states, 2 runs (18 atoms, 36 k-points, 288-point k-mesh for the density of states): 41 to 49 s each on 16 vCPUs (AMD EPYC).", "Of these, the runs added for the analysis of the shells (methods run: r²SCAN+rVV10) used 13 vCPU-minutes.", "Of these, the runs added for the analysis of the band edges (methods run: r²SCAN+rVV10) used 11 vCPU-minutes.", "A calculation may also rest on runs that weren't added for it."]}}